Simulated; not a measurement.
{"formula": "Sc2Ni2BiSb", "space_group": "Pm", "property": "refractive index and optical absorption", "method": {"name": "r²SCAN by independent particles, moved to HSE06's gap, without excitons, local fields, phonons or spin–orbit coupling", "program": "dft", "known_error": "In our tests on 54 crystals with direct gaps over 1.2 eV, it missed the refractive index measured below the gap by 3% on average, while Abbe numbers were about a quarter too high, and absorption near the edge was often only half the measured."}, "notes": ["If p, d or f levels of Bi and Sb form a band edge, spin–orbit coupling mixes them, which can brighten a weak or forbidden transition, though not one that parity forbids.", "The onsets share the error of HSE06's gap. In our tests on eight compounds of Cr, Fe, Co or Ni without moments, HSE06's gap was always wider than the measured one, by 0.5 to 2.3 eV, about as much as it lay above plain r²SCAN's.", "The remaining notes are on the crystal's structure and ground state.", "The ground state's band edges weren't searched for again with spin–orbit coupling, so its gap with that may be too wide. The ground state's two gaps alone don't show whether spin–orbit coupling has inverted the bands.", "Without spin–orbit coupling, the gap in r²SCAN of a compound of Pb, Bi or Po can be far wider than the real one, as it is in PbTe and Bi₂Te₃."], "caution": "Some of these results are doubtful; see the notes after them.", "values": {"refractive_index_at_long_wavelengths": 4.25, "electronic_permittivity": 18.1, "refractive_index_at_589_nm": 4.76, "refractive_index_at_589_nm_by_polarisation": {"along a": 4.75, "along b": 4.77, "perpendicular to the ab plane": 4.77}, "birefringence_at_long_wavelengths": 0.003, "birefringence_at_589_nm": 0.02, "abbe_number": null, "onset_of_direct_absorption_at_1_per_μm_eV": 1.24, "onset_above_band_gap_eV": 0.92, "onset_of_direct_absorption_at_10_per_μm_eV": 1.31, "direct_absorption_at_589_nm_per_μm": 45, "efficiency_of_an_ideal_solar_cell_0.5_μm_thick_by_direct_absorption_percent": 3.0}, "structure": {"cell": {"a": 8.69, "b": 4.342, "c": 13.032, "beta": 109.45}, "sites": [["Sc", "1a", 0, 0, 0], ["Sc", "1a", 0.2483, 0, 0.5042], ["Sc", "1a", 0.4932, 0, 0.9994], ["Sc", "1a", 0.7472, 0, 0.5016], ["Sc", "1b", 0.1249, 0.5, 0.7509], ["Sc", "1b", 0.3727, 0.5, 0.2526], ["Sc", "1b", 0.6172, 0.5, 0.7484], ["Sc", "1b", 0.8733, 0.5, 0.2535], ["Ni", "1a", 0.1901, 0, 0.8777], ["Ni", "1a", 0.4368, 0, 0.3821], ["Ni", "1a", 0.6771, 0, 0.8723], ["Ni", "1a", 0.9378, 0, 0.3815], ["Ni", "1b", 0.0638, 0.5, 0.1235], ["Ni", "1b", 0.3089, 0.5, 0.6267], ["Ni", "1b", 0.5533, 0.5, 0.1243], ["Ni", "1b", 0.8075, 0.5, 0.6213], ["Bi", "1a", 0.1228, 0, 0.2519], ["Bi", "1a", 0.622, 0, 0.2517], ["Bi", "1a", 0.872, 0, 0.7506], ["Bi", "1b", 0.7466, 0.5, 0.0006], ["Sb", "1a", 0.3713, 0, 0.751], ["Sb", "1b", 0.2475, 0.5, 0.0009], ["Sb", "1b", 0.4968, 0.5, 0.5017], ["Sb", "1b", 0.9977, 0.5, 0.502]], "relaxed_in": "r²SCAN", "starting_structure": "a calculated one from the Open Quantum Materials Database"}, "ground_state": {"method": "r²SCAN", "program": "dft", "energy_above_hull_meV_per_atom": 2, "magnetic_order": "none"}, "notes_on_the_results": {"notes": ["Every transition is moved up by 0.02 eV, which makes the least direct gap 0.32 eV, as in HSE06. That is also its band gap.", "The transition across r²SCAN's least direct gap, at Γ, is forbidden or nearly so: its Kane energy 2|p|²/m is under 0.01 eV. The first transition at that point whose mean Kane energy is 1 eV or more lies 1.41 eV higher.", "Direct absorption that is under 1 per μm, but can still matter in a thick piece, begins at the least direct gap of 0.32 eV.", "Up to 7 eV, the mean ε₂, smoothed by 0.1 eV, has peaks of 21 at 2.2 eV and 16 at 4.4 eV.", "Light of 589 nm lies above the direct gap, so the index there is the real part of a complex one, which we haven't tested and which can change fast with the wavelength. The mean index doesn't rise from 656 nm to 486, where it is 4.85 and 3.88, so it has no Abbe number.", "Sunlight (AM1.5G) offers 68.7 mA/cm² above the band gap of 0.32 eV, of which a film 500 nm thick on a mirror, with no reflection at its front, absorbs 40.1. With only the radiative loss of a perfect absorber with that gap, a film's efficiency would be 3.0%.", "Spin–orbit coupling, which is left out, narrows the least direct gap by 0.07 eV, and may move the onsets by as much.", "Spin–orbit coupling may invert these bands, which would make this spectrum's edge false."]}, "run_times": {"this_property": ["HSE06 single point with band energies (24 atoms, 36 k-points, bands at 4 k-points): 54 s on 32 vCPUs (AMD EPYC).", "r²SCAN single point with independent-particle optics (24 atoms, 80 k-points, 346 bands, k·p interpolation between the k-points): 3.3 min on 16 vCPUs (AMD EPYC).", "r²SCAN single point with independent-particle optics (24 atoms, 80 k-points, 1 k-point for the optics, 109 empty bands): 83 s on 16 vCPUs (AMD EPYC).", "Together these used 1.7 vCPU-hours."]}}